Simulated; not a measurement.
{"formula": "Zr2MnAl3", "space_group": "R-3m", "property": "altermagnetism and spin splitting", "method": {"name": "r²SCAN", "program": "dft", "known_error": "Its classing of a given order agreed with a second analysis for all 137 antiferromagnets in our tests, so it is as sure as the calculated order and structure."}, "notes": ["The remaining notes are on the crystal's structure and ground state.", "r²SCAN can give a metal moments that are too large, or that the real one lacks, and can choose the wrong order."], "caution": "The crystal's structure or ground state is in some doubt; see the notes after the results.", "structure": {"cell": {"a": 5.316, "c": 12.876}, "sites": [["Zr", "6c", 0, 0, 0.3732], ["Mn", "3a", 0, 0, 0], ["Al", "9d", 0.5, 0, 0.5]], "relaxed_in": "r²SCAN", "starting_structure": "a calculated one from the Alexandria database"}, "values": {"is_altermagnet": false, "largest_spin_moment_within_a_sphere_μB": 3.43}, "ground_state": {"method": "r²SCAN", "program": "dft", "energy_above_hull_meV_per_atom": 9, "magnetic_order": "antiferromagnetic", "kind_of_order_is_decided_in_this_method": false}, "notes_on_the_results": {"notes": ["In the calculated order, spins are opposed in 1/6 of the Mn–Mn pairs at 5.28 Å and in 1/3 at 5.32 Å. The real crystal's pattern can be another.", "It isn't an altermagnet, since a translation takes one spin's atoms to the other's, which makes the two spins' bands the same at every k-point. None of the orders that were searched is one.", "The remaining notes are on the crystal's structure and ground state.", "The crystal lies 9 meV per atom above another structure of this formula, one from OQMD in space group P6_3/mmc.", "The magnetic order is undecided, since the lowest states are too close to rank with confidence.", "In its magnetic order, a distortion strains the crystal by up to 0.2% and shifts atoms by up to 0.02 Å, which is averaged out in the structure that is given."]}}